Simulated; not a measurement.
{"formula": "CoIrAl2", "space_group": "Fm-3m", "property": "magnetic ground state among collinear orders", "method": {"name": "r²SCAN", "program": "dft", "known_error": "On metals of V to Ni other than oxides and halides in our tests, it told rightly whether a magnet has a net moment or is an antiferromagnet in 82 of 96, made strong magnets' net moments 14% too large on average, and gave moments to 13 of 22 that have no magnetic order. Its competing phases and elements may have used one too. Put on one zero, their energies agreed within 0.13 meV per atom in nine of ten, but about one magnetic run in fifty ended in another state."}, "notes": ["The moments are spins alone, and a site's is that within a sphere whose radius is about 0.4 of its atom's shortest bond.", "The values with spin–orbit coupling rest on a further run, with no atom moved and the spins started along c. All the others leave it out.", "Plain r²SCAN's moments in the antiferromagnetic metals that we tested were about right where the measured ones are large, but 1 to 2 μB too high where those are about 2 μB or less. Plain r²SCAN also gives moments, small or large, to many metals that have no magnetic order."], "caution": "Some of these results are doubtful; see the notes after them.", "structure": {"cell": {"a": 5.865}, "sites": [["Co", "4a", 0, 0, 0], ["Ir", "4b", 0.5, 0.5, 0.5], ["Al", "8c", 0.25, 0.25, 0.25]], "relaxed_in": "r²SCAN", "starting_structure": "a calculated one from the Materials Project"}, "values": {"magnetic_order": "antiferromagnetic", "kind_of_order_is_decided_in_this_method": true, "net_moment_μB_per_formula_unit": 0.0, "site_moments_μB": {"Co": [0.93, -0.93]}, "with_spin_orbit": {"sizes_of_spin_moments_μB": {"Co": 0.9}}, "without_it_on_the_same_k_points": {"sizes_of_spin_moments_μB": {"Co": 0.9}}, "list_of_orders": [{"order": "the ground state's order (spins opposed in 2/3 of the Co–Co pairs at 4.14 Å and none at 5.86 Å)", "energy_meV_per_magnetic_atom": -66}, {"order": "spins opposed in 2/3 of the Co–Co pairs at 4.14 Å and 1/3 at 5.86 Å", "energy_meV_per_magnetic_atom": -55}, {"order": "parallel spins (0.6 μB on Co)", "energy_meV_per_magnetic_atom": 0}, {"order": "no moments", "energy_meV_per_magnetic_atom": 33}]}, "ground_state": {"method": "r²SCAN", "program": "dft", "energy_above_hull_meV_per_atom": 0}, "notes_on_the_results": {"notes": ["By their coarse meshes of k-points, the list's energies can be several meV off.", "Spins are opposed in 2/3 of the Co–Co pairs at 4.15 Å and in none at 5.87 Å. The spins form alternating (100) layers, 2.9 Å apart.", "This is the lowest state found from five collinear starts. The list's distances and energies, per Co, are from rougher runs with fewer k-points, on the structure relaxed from parallel spins. With the two compared states relaxed and with the full k-points, this state lies 64 meV per Co below parallel spins."]}}